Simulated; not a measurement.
{"formula": "C16H28N2NiO8", "space_group": "P-1", "property": "effective masses", "method": {"name": "r²SCAN+rVV10 without spin–orbit coupling or phonons, as the bare bands' conductivity masses, averaged over each edge's carriers at 300 K", "program": "The DFT code and BoltzTraP2 26.3.1"}, "notes": ["A carrier's mass is the harmonic mean over directions.", "The distance to the next band is the least at one k-point, among the states within 0.1 eV of the edge.", "A density-of-states mass is that of one band with both spins which would hold as many carriers.", "The moments are held in their order, which a real crystal may have lost at 300 K. Another order, even of nearly the same energy, can halve or double a heavy mass.", "Values are capped at 50 mₑ. A heavier mass is only rough, and the interpolation's noise can make it far too light.", "Coordinates of k are in the reciprocal axes of the conventional cell.", "The remaining notes are on the crystal's structure and ground state.", "Without a U, the gap in r²SCAN+rVV10 of a compound with moments on an open d shell can be several times too narrow.", "r²SCAN+rVV10 can choose the wrong magnetic order, or give one to a crystal that really has none."], "caution": "Some of these results are doubtful; see the notes after them.", "structure": {"cell": {"a": 6.858, "b": 7.375, "c": 9, "alpha": 80.43, "beta": 69.6, "gamma": 87.06}, "sites": [["N", "2i", 0.0576, 0.107, 0.182], ["H", "2i", 0.0302, 0.3911, 0.1099], ["H", "2i", 0.0706, 0.4951, 0.6293], ["H", "2i", 0.1434, 0.7391, 0.1942], ["H", "2i", 0.1472, 0.7653, 0.6269], ["H", "2i", 0.1915, 0.053, 0.363], ["H", "2i", 0.2035, 0.9963, 0.6209], ["H", "2i", 0.2331, 0.332, 0.19], ["H", "2i", 0.2764, 0.7243, 0.3325], ["H", "2i", 0.2707, 0.4285, 0.4599], ["H", "2i", 0.355, 0.0166, 0.1709], ["H", "2i", 0.3805, 0.4328, 0.9015], ["H", "2i", 0.3988, 0.1978, 0.6356], ["H", "2i", 0.4075, 0.43, 0.6649], ["H", "2i", 0.4241, 0.1918, 0.9389], ["Ni", "1a", 0, 0, 0], ["C", "2i", 0.1494, 0.7936, 0.2981], ["C", "2i", 0.1514, 0.867, 0.7012], ["C", "2i", 0.154, 0.2926, 0.1132], ["C", "2i", 0.1669, 0.3804, 0.5819], ["C", "2i", 0.1966, 0.9966, 0.2566], ["C", "2i", 0.3074, 0.8113, 0.7865], ["C", "2i", 0.304, 0.3149, 0.6796], ["C", "2i", 0.3046, 0.2976, 0.9456], ["O", "2i", 0.0407, 0.2419, 0.5693], ["O", "2i", 0.185, 0.2684, 0.848], ["O", "2i", 0.2668, 0.864, 0.9231], ["O", "2i", 0.4637, 0.7249, 0.7189]], "relaxed_in": "r²SCAN+rVV10", "starting_structure": "a measured one from the Crystallography Open Database"}, "values": {"electron_mass_mₑ": "over 50", "electron_masses_by_direction_mₑ": {"at 17° from [11−1]": "over 50", "at 10° from [111]": "over 50", "at 9° from [1−10]": "over 50"}, "electron_density_of_states_mass_mₑ": 16, "effective_density_of_conduction_states_at_300_K_per_cm3": 1.6e+21, "conduction_bottom_at": "zone-boundary point k = (0.5, −0.5, 0)", "distance_to_the_next_conduction_band_of_its_spin_eV": 1.18, "distance_to_the_conduction_bottom_of_the_other_spin_eV": 2.52, "hole_mass_mₑ": 18, "hole_masses_by_direction_mₑ": {"at 4° from c": 9.5, "at 4° from the normal to the bc plane": 19, "at 2° from the normal to the ac plane": "over 50"}, "hole_density_of_states_mass_mₑ": 7.0, "effective_density_of_valence_states_at_300_K_per_cm3": 4.6e+20, "valence_top_at": "zone-boundary point k = (0, 0.5, 0.5)", "distance_to_the_next_valence_band_of_its_spin_eV": 1.05, "distance_to_the_valence_top_of_the_other_spin_eV": 0.84}, "ground_state": {"method": "r²SCAN+rVV10", "program": "dft", "energy_above_hull_meV_per_atom": 195, "magnetic_order": "ferromagnetic", "kind_of_order_is_decided_in_this_method": false}, "notes_on_the_results": {"notes": ["Electrons, whose edge lies at the zone-boundary point k = (0.5, −0.5, 0): 110 mₑ at 17° from [11−1], 310 at 10° from [111] and 1100 at 9° from [1−10], with a harmonic mean of 230. Their density-of-states mass, that of one band with both spins which would hold as many carriers as all their valleys do, is 15.8 mₑ. At the edge's own wavevector, the next band of its spin lies 1.23 eV higher. Among the states within 0.1 eV of the edge, that vertical distance falls to about 1.18 eV. The other spin's edge lies about 2.52 eV higher.", "Holes, whose edge lies at the zone-boundary point k = (0, 0.5, 0.5): 9.51 mₑ at 4° from c, 18.9 at 4° from the normal to the bc plane and 130 at 2° from the normal to the ac plane, with a harmonic mean of 18.1. Their density-of-states mass, that of one band with both spins which would hold as many carriers as all their valleys do, is 6.98 mₑ. At the edge's own wavevector, the next band of its spin lies 1.15 eV lower. Among the states within 0.1 eV of the edge, that vertical distance falls to about 1.05 eV. The other spin's edge lies about 0.84 eV lower.", "The gap of these bands, 1.89 eV, is well under HSE06's, 4.24, but HSE06 can overstate the gaps of such compounds, so either may be the nearer.", "The remaining notes are on the crystal's structure and ground state.", "The magnetic order is undecided, since the lowest states are too close to rank with confidence."], "on_the_method": {"known_error": "We have no test on magnets or on crystals of molecules or on bands as narrow as its electrons' and holes', whose masses depend strongly on the functional, and whose real carriers often hop as small polarons."}}, "run_times": {"this_property": ["r²SCAN+rVV10 single point with band energies, 5 runs (55 atoms, 96 k-points, spin-polarised): from 16 s (bands at 1 k-point) to 52 s (bands at 320 k-points) on 16 vCPUs (AMD EPYC), summing to 2.9 min.", "BoltzTraP2, band interpolation and Boltzmann transport (55 atoms, 2 bands, 119 irreducible k-points): 2 s on 4 vCPUs (AMD EPYC).", "Together these used 47 vCPU-minutes."]}}